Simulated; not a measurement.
{"formula": "In2Se5", "space_group": "C2/m", "property": "band gap under pressure", "method": {"name": "r²SCAN+rVV10, from cells of slightly less and more volume with the shape and atoms relaxed, at 0 K", "program": "dft", "known_error": "In our tests of r²SCAN on nine mostly stiff crystals without moments, the gap's dE/d ln V was on average 1.0 eV from the measured one and its dE/dP 7 meV per GPa, though a soft crystal's error per GPa can be many times that."}, "notes": ["Its molecules, chains or layers are only weakly bound to one another, so the modulus, and any slope per GPa, is rough."], "caution": "Some of these results are doubtful; see the notes after them.", "values": {"gap_slope_with_pressure_meV_per_GPa": -21.2, "gap_slope_with_log_volume_eV": 0.43, "least_direct_gap_slope_with_log_volume_eV": 0.34, "hydrostatic_bulk_modulus_GPa": 20.4}, "structure": {"cell": {"a": 12.684, "b": 3.935, "c": 9.192, "beta": 123.75}, "sites": [["In", "4i", 0.3883, 0, 0.6129], ["Se", "2a", 0, 0, 0], ["Se", "4i", 0.1761, 0, 0.6113], ["Se", "4i", 0.4022, 0, 0.0926]], "relaxed_in": "r²SCAN+rVV10", "starting_structure": "a calculated one from the Open Quantum Materials Database"}, "ground_state": {"method": "r²SCAN+rVV10", "program": "dft", "energy_above_hull_meV_per_atom": 55, "band_gap_eV": 1.06, "magnetic_order": "none"}, "notes_on_the_results": {"notes": ["With 2% less and more volume (steps of 0.02 in ln V), and the shape and atoms relaxed, the pressure changes by +0.45 and −0.37 GPa, which is a bulk modulus of 20.4 GPa. Each 1% of volume changes a by 0.51%, b by 0.12% and c by 0.53%, and the angles too.", "The r²SCAN+rVV10 gap changes by −8 meV when squeezed and by +9 meV when stretched, so dE/d ln V is 0.43 eV and dE/dP is −21.2 meV per GPa.", "The least direct gap changes by −8 meV when squeezed and by +6 meV when stretched, so its dE/d ln V is 0.34 eV and its dE/dP is −16.5 meV per GPa.", "A slope of under 1 eV in the volume is within the method's error, so even its sign is unsure.", "The remaining notes are on the crystal's structure and ground state.", "Another structure of this formula, one built by analogy with a form of In₂Te₅, in space group Cc, lies 36 meV per atom below the crystal.", "At its size, the gap in r²SCAN+rVV10 is typically 20 to 40% too narrow, by our tests, and can be under half the real one."]}, "run_times": {"this_property": ["r²SCAN+rVV10 relaxation in a fixed cell, 9 runs (7 atoms, 200 k-points): from 8 s (1 step) to 16 s (4 steps) on 16 vCPUs (AMD EPYC), summing to 1.8 min.", "r²SCAN+rVV10 single point with band energies, 3 runs (7 atoms, bands at 66 k-points): from 15 s (60 k-points) to 15 s (48 k-points) on 4 vCPUs (AMD EPYC), summing to 45 s.", "Together these used 32 vCPU-minutes."]}}